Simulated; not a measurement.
{"film": "amorphous In–Zn oxide (In:Zn = 1:2)", "defect": "an oxygen vacancy", "method": "Plane-wave PAW DFT in VASP 6.6.1, with the potentials In_d, Ga_d_GW, Zn, O and H, at 450 eV, in a periodic amorphous cell of about 72 metal atoms, made self-consistent at the one k-point (¼, ¼, ¼). Each run begins with a rough one in PBEsol, which in a charged cell gives a BRMIX warning, as it starts from neutral atoms. Every run is a single point at a structure that r²SCAN relaxed in our DFT code, in a cell that a learned potential had quenched. A defect's structure is a minimum from a search about one site. It needn't be the lowest there, nor its charge the stable one. The cell has one defect for about 100 O, and a uniform background cancels any charge. Its O are matched to the perfect film's by the least movement, which also names any vacant site, and a distance from the defect is from the nearest of that site and its H. r²SCAN and LAK are meta-GGAs, and HSE06 is a screened hybrid. A hyperfine coupling, as ESR or ENDOR sees it, is between the cell's one unpaired electron and a nucleus, with the atoms at rest, scalar relativity and no spin–orbit coupling. It has an isotropic (Fermi contact) part and a dipolar one, and its principal values include both. The core's polarisation is included for O, and left out for the metals. The nuclear g-factors are 5.586 for ¹H, −0.758 for ¹⁷O, 1.231 for ¹¹⁵In, 1.344 for ⁶⁹Ga and 0.350 for ⁶⁷Zn, from PySCF's table. An atom's spin is that within its own sphere, so the atoms' spins add up to less than one, and H's small sphere holds only about 37% of a neutral H atom's. The spread is the share of the atoms over which the spin lies, by the participation ratio of their spins' sizes. The pattern's standard deviation is that in field of all the ESR lines together, resolved splittings included, from the couplings of all the cell's In, Ga and H, taken as those isotopes, over all directions, at a g of 2 and in a much greater field. It isn't one line's width, and where one nucleus gives most of it, ESR may see separate lines. In, Ga and Zn count as bonded to O within 2.65, 2.35 and 2.5 Å, and to H within 2.45, 2.2 and 2.25, and H to O within 1.3.", "film's_making": "The film is modelled by 7 cubic, periodic and stoichiometric cells of 156 atoms, with no surface and no hydrogen of their own. A learned potential cooled each from a melt, at 10 K/ps from 1,900 to 700 K, at no pressure. 1 more of this film's cells was dropped for beginning to crystallise. r²SCAN relaxed the cells to zero pressure, though a cube keeps a shear stress of about 1 GPa, and aged them: it put a vacancy (neutral, and +2) or a proton at each O, or a hydride beside each metal atom, relaxed, undid that and relaxed again, and kept any form that was over 0.04 eV lower with no O–O or metal–metal bond. A wider search can still find lower ones. A sputtered or ALD film isn't made so, and its structure may differ.", "known_errors": "Such a form is almost never the stable one, and many sites have none. Of about 2,100, 99% lay over the mean of the two neighbouring charges in HSE06, and a neutral H atom by 1.7 to 3.2 eV. In eight small radicals in r²SCAN, each element's largest principal values were on average within 3% of those of PySCF with all electrons. In another, whose spin lies in a p orbital of O, r²SCAN's isotropic part there was 50% too large, and HSE06's 4%. At a Zn with spin in its d shell, the core's term that is left out can exceed the isotropic coupling. In six defects' cells in r²SCAN, four k-points moved the largest isotropic coupling by at most 3%, though in three the gap closed, so a larger cell, which wasn't tried, might not hold the electron so. LAK's and HSE06's values are at r²SCAN's structure, and would differ at their own. No second code has repeated a film.", "lab_check": "Against the largest principal values at ten nuclei, of interstitial Zn in ZnSe, H in CaF₂, muonium in MgO and the radicals ZnH, GaO and InO, HSE06's median miss was 5%, with eight within 30%, which passes our bars of 15% and three quarters. r²SCAN's was 5%, and LAK's 6%. But the only Ga and In among them, in GaO and InO, were 46 and 68% too small in HSE06, 30 and 44% in r²SCAN, and 10 and 12% in LAK. We found no measured coupling of a vacancy, or in a film.", "series": "Hyperfine couplings: oxygen vacancies in amorphous In–Zn oxide (In:Zn = 1:2)", "cell": {"name": "cell 2, site 138", "atoms_with_no_defect": "In24 Zn48 O84", "side_Å": 12.53, "film's_density_g/cm³": 6.17}, "charge": "+1", "metals_about_the_vacant_site_in_the_perfect_film": "InZn3", "atoms_within_4_Å_of_the_defect_or_described_below,_by_their_numbers_in_this_cell,_xyz_in_Å": "the vacant site: 0.00 0.00 0.00; In 14: -0.62 -1.35 -1.58; Zn 52: 0.15 2.24 -0.91; Zn 68: 1.60 -0.37 1.95; Zn 29: -1.40 1.36 1.72; O 131: 0.24 0.88 2.57; O 127: 1.97 2.10 -0.33; O 103: -2.58 -1.12 -0.84; O 128: -1.25 2.66 0.34; O 129: -1.29 -1.77 2.25; O 133: -0.38 -3.14 -0.48; O 106: 1.90 -2.25 1.35; Zn 42: -2.89 -1.18 1.13; Zn 48: 0.03 -3.03 1.41; O 91: 1.38 -2.09 -2.45; O 126: -3.15 0.63 1.85; O 152: 3.34 0.32 1.72; Zn 47: -0.42 -0.67 3.78; In 15: 3.83 0.93 -0.22; In 16: -0.02 5.40 -2.66; In 2: -3.58 6.13 -2.00", "about_this_form": ["This form is a minimum in r²SCAN, but not in HSE06. Relaxing it in HSE06 in our DFT code led to another structure, with a move of 0.7 Å. All values here, HSE06's included, are at r²SCAN's structure.", "In r²SCAN this form's highest filled level lies over the conduction edge or within 0.6 eV of it, so in a larger cell the band may take its electrons.", "The perfect film here is a lower form of the cell, to which the search for this defect led."], "electrons": "one more than O²⁻, OH⁻, H⁻ and H₂ need", "spin's_spread": {"r²SCAN": 0.044, "LAK": 0.042, "HSE06": 0.032}, "atom_with_the_most_spin_in_its_sphere": {"r²SCAN": "In 14", "LAK": "In 14", "HSE06": "In 14"}, "nuclei,_which_are_any_H_and_the_atoms_with_the_most_spin_or_contact_density": [{"nucleus": "¹¹⁵In of atom 14", "neighbours": "O at 2.12, 2.12, 2.18 and 2.30 Å; nearest metal Zn at 3.00 Å", "from_the_defect_Å": 2.17, "in_the_perfect_film": "O at 2.08, 2.09, 2.10, 2.20 and 2.27 Å; nearest metal Zn at 2.99 Å", "moved_from_there_Å": 0.2, "spin_in_s,_p_and_d": {"r²SCAN": "0.116 0.078 0.003", "LAK": "0.125 0.083 -0.001", "HSE06": "0.140 0.079 0.005"}, "isotropic_coupling_MHz": {"r²SCAN": 3582, "LAK": 3681, "HSE06": 3959}, "principal_values_MHz": {"r²SCAN": [3501, 3505, 3739], "LAK": [3593, 3602, 3848], "HSE06": [3869, 3877, 4130]}}, {"nucleus": "¹⁷O of atom 103", "neighbours_(and_how_many_O_each_metal_has)": "Zn at 1.92 Å (4 O), Zn at 1.99 Å (4 O), Zn at 2.11 Å (4 O), In at 2.12 Å (4 O)", "from_the_defect_Å": 2.94, "in_the_perfect_film": "Zn at 1.91 Å (4 O), Zn at 2.00 Å (4 O), Zn at 2.08 Å (4 O), In at 2.10 Å (5 O)", "moved_from_there_Å": 0.17, "spin_in_s,_p_and_d": {"r²SCAN": "0.007 0.074 0.000", "LAK": "0.007 0.080 0.000", "HSE06": "0.008 0.075 0.000"}, "isotropic_coupling_MHz": {"r²SCAN": -60.2, "LAK": -64.3, "HSE06": -65.4}, "principal_values_MHz": {"r²SCAN": [-45.7, -46.0, -89.0], "LAK": [-50.2, -50.2, -92.3], "HSE06": [-50.4, -50.8, -95.0]}}, {"nucleus": "¹⁷O of atom 91", "neighbours_(and_how_many_O_each_metal_has)": "Zn at 1.94 Å (4 O), Zn at 1.95 Å (4 O), Zn at 2.02 Å (4 O), In at 2.30 Å (4 O)", "from_the_defect_Å": 3.5, "in_the_perfect_film": "Zn at 1.94 Å (4 O), Zn at 1.97 Å (4 O), Zn at 2.02 Å (4 O), In at 2.27 Å (5 O)", "moved_from_there_Å": 0.14, "spin_in_s,_p_and_d": {"r²SCAN": "0.007 0.061 0.000", "LAK": "0.007 0.067 0.000", "HSE06": "0.008 0.062 0.000"}, "isotropic_coupling_MHz": {"r²SCAN": -63.8, "LAK": -66.8, "HSE06": -65.9}, "principal_values_MHz": {"r²SCAN": [-52.0, -52.1, -87.4], "LAK": [-55.0, -55.1, -90.3], "HSE06": [-53.6, -53.8, -90.4]}}, {"nucleus": "⁶⁷Zn of atom 52", "neighbours": "O at 1.88, 1.92 and 1.92 Å; nearest metal Zn at 3.05 Å", "from_the_defect_Å": 2.42, "in_the_perfect_film": "O at 1.89, 1.96, 2.00 and 2.00 Å; nearest metal Zn at 2.80 Å", "moved_from_there_Å": 0.49, "spin_in_s,_p_and_d": {"r²SCAN": "0.003 0.008 0.008", "LAK": "0.001 0.007 0.011", "HSE06": "0.004 0.009 0.006"}, "isotropic_coupling_MHz": {"r²SCAN": 13.1, "LAK": 4.6, "HSE06": 15.5}, "principal_values_MHz": {"r²SCAN": [10.0, 11.0, 18.4], "LAK": [1.0, 2.1, 10.8], "HSE06": [12.6, 13.4, 20.7]}}, {"nucleus": "¹¹⁵In of atom 16", "neighbours": "O at 2.17, 2.19, 2.20, 2.21, 2.23 and 2.32 Å; nearest metal Zn at 3.09 Å", "from_the_defect_Å": 6.02, "in_the_perfect_film": "O at 2.06, 2.11, 2.13, 2.19 and 2.30 Å; nearest metal Zn at 3.02 Å", "moved_from_there_Å": 0.16, "spin_in_s,_p_and_d": {"r²SCAN": "0.001 0.001 0.000", "LAK": "0.001 0.001 0.001", "HSE06": "0.001 0.001 0.000"}, "isotropic_coupling_MHz": {"r²SCAN": 29.3, "LAK": 23.8, "HSE06": 25.4}, "principal_values_MHz": {"r²SCAN": [28.1, 28.2, 31.6], "LAK": [22.4, 22.5, 26.5], "HSE06": [24.4, 24.4, 27.5]}}, {"nucleus": "¹¹⁵In of atom 2", "neighbours": "O at 2.08, 2.14, 2.14, 2.18 and 2.24 Å; nearest metal Zn at 2.93 Å", "from_the_defect_Å": 7.38, "in_the_perfect_film": "O at 2.04, 2.10, 2.13, 2.31 and 2.35 Å; nearest metal Zn at 2.93 Å", "moved_from_there_Å": 0.19, "spin_in_s,_p_and_d": {"r²SCAN": "0.001 0.000 0.000", "LAK": "0.000 0.000 0.000", "HSE06": "0.000 0.000 0.000"}, "isotropic_coupling_MHz": {"r²SCAN": 17.2, "LAK": 13.1, "HSE06": 12.1}, "principal_values_MHz": {"r²SCAN": [16.8, 16.9, 17.8], "LAK": [12.8, 12.8, 13.7], "HSE06": [11.8, 11.9, 12.6]}}], "ESR_pattern's_standard_deviation_mT": {"whole": {"r²SCAN": 367.7, "LAK": 377.9, "HSE06": 406.4}, "without_the_nucleus_that_adds_most": {"r²SCAN": 5.8, "LAK": 4.4, "HSE06": 4.6}}, "run_times": ["r²SCAN single point with spin, and hyperfine couplings, in VASP (155 atoms): 2,408 s on 16 vCPUs (AMD EPYC).", "LAK single point with spin, and hyperfine couplings, in VASP (155 atoms): 1,558 s on 16 vCPUs (Intel Xeon).", "HSE06 single point with spin, and hyperfine couplings, in VASP (155 atoms): 3,051 s on 32 vCPUs (AMD EPYC)."]}